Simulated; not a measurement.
{"material": "amorphous SiO₂/largely crystalline HfO₂ with an oxide layer of 75% Y and 25% Ga", "family": "dipole layers between amorphous silica and largely crystalline hafnia", "design": {"dopant": "Ga", "codopant": "Y", "share": 75}, "added_cations_1e14_per_cm2": {"Ga": 1.81, "Y": 5.44}, "method": "Learned potentials made this structure. NEP89 quenched the two films, and PET-MAD relaxed them, and then, with every mass set to 25 u, melted the middle of the stack at 5000 K, held it at 3200 K for 4.5 ps, cooled it to 1400 K in 9 ps and then to 100 K, and relaxed it. r²SCAN at 500 eV (PAW, Γ point, dipole correction) then relaxed it for up to 12 steps, towards 0.12 eV/Å. Atoms tagged 0 stayed where the potentials put them, and those tagged 2 moved as one body. The undoped stacks' and crystalline oxides' values were calculated beforehand in the DFT code, with the same PAW files. A threshold shift is the vacuum step of a blank, which is the same stack with a layer of HfO₂, less this stack's.", "check_against_measurements": "This method missed its check: for six elements, differences between mean shifts were 0.32 V off, where 0.25 was allowed and predicting no change gives 0.44. That supports a large change's direction, and not its size. The other quantities are unchecked. No measured shift was compared for Ga. Measured with Y alone, in other stacks: −0.14 V for 0.1 nm of its oxide, and −0.22 V for 0.7 nm (Zheng et al., IEEE Transactions on Electron Devices, 2022).", "limits": "There is no silicon channel, gate metal or fixed charge, and the layer was put at the interface by hand. The potentials have no explicit long-range electrostatics. PET-MAD's energies favour large dipoles more than r²SCAN's do, so it probably exaggerates differences between layers. The slab's free faces can set its gap. The melt's height is fixed by an assumed volume for each oxide, which the added thickness mostly repeats.", "note": "This is one small glass. Its step scatters from glass to glass by 0.6 to 1.2 V, depending on the layer, so only the mean of many is a prediction. A state's shares are as the DFT code divides it among the atoms, and another division would give other shares.", "zero_of_the_shifts": "The blank only adds HfO₂ to HfO₂, which should shift nothing, yet its vacuum step lies 0.26 ± 0.05 V from that of the stack with no layer, for an unknown cause. So the zero of these shifts is unsure by about that much, and those from the blank were mostly more negative than the measured ones. This layer's mean shift is negative from the blank and positive from the stack with no layer, so the calculation doesn't show which way it moves a threshold.", "threshold_shift_of_all_cells_V": {"mean": -0.229, "standard_error": 0.067, "cells": 128, "mean_from_the_stack_with_no_layer": 0.036}, "r2SCAN": {"vacuum_step_hafnia_less_silica_eV": -0.132, "slab_gap_eV": 3.917, "highest_filled_state_shares": {"O": 0.95, "Si": 0.0, "Hf": 0.05, "Y": 0.0, "Ga": 0.0}, "lowest_empty_state_shares": {"O": 0.63, "Si": 0.07, "Hf": 0.12, "Y": 0.11, "Ga": 0.07}, "threshold_shift_V": -1.263, "largest_force_left_eV_per_angstrom": 1.175, "dopants": {"Ga": {"effective_coordination_number": 3.98, "oxygen_bond_angstrom": 1.841, "share_of_its_oxygens_on_Si": 0.5, "share_of_its_oxygens_on_Hf": 0.38}, "Y": {"effective_coordination_number": 5.32, "oxygen_bond_angstrom": 2.266, "share_of_its_oxygens_on_Si": 0.4, "share_of_its_oxygens_on_Hf": 0.52}}, "Si_O_Si_bridges": 42, "oxygens_on_one_Si": 12, "O_O_bonds": 0}, "structure_from_the_learned_potentials": {"cell_angstrom": [10.5, 10.5, 29.0], "elements": "O O Si O Si O O O O O Si Si O O O O O O O Si O O Si O O O O O Si O O O O Si O Si O Si O O Si O O O Si O O O Si O Si Si Si Si Si O O O O O O O O O Si Si Si Si O Si O Si O O O Hf O O O O O O O Hf Hf O O O O O Hf Hf O O O O O O Hf Hf O O Hf O Hf O O Hf Hf O Hf Hf O O Hf O Hf O O Hf O O O O O O Hf O Hf O O Hf O O O Hf O Hf Hf O O Hf Hf O Y O O Y O O O Ga Y Y O Ga O Y O O Y O O O", "tags": "11101100100001111100010011001010101110101001101101000000001100000111111121221212111222211121221111211111122112211222122221212222112211121122211211111111111111111111", "positions_angstrom": [[4.41, 1.875, 12.02], [10.124, 3.958, 9.216], [1.387, 0.684, 9.393], [2.556, 7.418, 8.755], [3.253, 0.773, 11.785], [9.407, 0.242, 12.11], [2.048, 0.667, 7.928], [3.734, 3.728, 5.995], [1.302, 9.637, 9.85], [0.396, 8.59, 7.711], [4.088, 7.032, 8.405], [5.14, 9.681, 6.876], [4.251, 5.845, 7.318], [4.152, 9.913, 11.532], [6.062, 8.801, 10.064], [9.694, 2.5, 13.52], [0.494, 7.306, 10.233], [2.741, 6.719, 11.548], [7.866, 5.01, 7.606], [4.957, 4.532, 6.679], [5.914, 10.472, 8.078], [10.399, 1.374, 9.331], [1.022, 4.642, 8.569], [4.654, 8.32, 7.615], [8.261, 10.067, 9.797], [8.566, 8.204, 11.928], [7.579, 8.41, 7.906], [7.849, 2.363, 8.345], [0.941, 7.876, 14.449], [9.134, 9.117, 5.834], [2.27, 0.644, 13.025], [1.551, 3.405, 7.657], [7.028, 4.451, 9.936], [1.189, 8.236, 9.059], [5.669, 8.002, 12.664], [1.134, 6.947, 11.708], [5.168, 8.642, 15.166], [7.139, 3.821, 8.425], [4.317, 3.466, 14.142], [9.204, 5.132, 5.463], [3.389, 5.549, 10.646], [6.347, 9.361, 5.8], [3.873, 10.435, 6.203], [2.179, 4.933, 9.679], [5.697, 7.425, 14.211], [7.524, 7.031, 5.719], [6.418, 3.319, 12.326], [8.528, 2.645, 10.888], [2.306, 0.413, 6.345], [2.404, 1.315, 10.476], [7.704, 5.474, 6.057], [7.001, 9.549, 8.901], [0.225, 5.644, 5.85], [2.143, 3.384, 6.115], [7.676, 8.526, 6.281], [5.615, 3.677, 7.896], [6.231, 4.824, 5.651], [2.024, 1.841, 5.611], [4.562, 6.291, 9.774], [0.598, 5.567, 12.321], [0.423, 7.21, 5.394], [0.58, 5.734, 7.444], [1.295, 9.807, 5.679], [1.266, 4.502, 5.286], [0.193, 8.676, 6.119], [4.741, 3.334, 12.594], [7.61, 3.973, 11.348], [9.288, 2.542, 9.404], [8.423, 4.906, 12.326], [8.408, 9.719, 11.407], [6.863, 10.241, 11.987], [5.598, 9.202, 11.571], [9.124, 7.059, 21.88], [10.044, 7.004, 14.545], [7.375, 9.812, 23.653], [5.627, 8.523, 23.273], [7.05, 8.59, 19.602], [2.129, 4.539, 21.69], [4.695, 8.687, 18.459], [3.878, 2.129, 23.712], [1.295, 5.664, 17.319], [10.315, 1.086, 16.116], [9.395, 8.4, 17.722], [9.131, 3.28, 23.278], [0.376, 0.695, 22.179], [5.632, 4.531, 21.693], [0.38, 2.129, 23.707], [0.577, 0.592, 19.99], [0.167, 8.479, 19.949], [7.514, 3.186, 19.827], [9.125, 8.524, 23.272], [8.845, 9.454, 19.634], [3.872, 9.813, 23.647], [7.376, 7.372, 23.7], [1.931, 10.495, 17.825], [3.731, 0.228, 20.084], [5.642, 1.427, 18.259], [7.424, 5.945, 20.017], [7.376, 5.94, 22.173], [0.064, 4.225, 16.718], [9.148, 0.459, 18.266], [6.18, 6.382, 17.472], [5.542, 10.24, 19.42], [7.272, 7.029, 14.647], [1.995, 9.573, 19.634], [3.874, 7.374, 23.699], [3.876, 4.569, 23.645], [0.526, 1.39, 18.067], [9.168, 9.896, 16.379], [0.372, 9.814, 23.644], [3.875, 5.942, 22.173], [7.454, 5.367, 16.398], [9.0, 4.551, 15.326], [7.38, 2.127, 23.714], [3.877, 0.695, 22.185], [0.378, 4.57, 23.641], [5.752, 6.994, 19.249], [5.63, 9.782, 21.695], [2.127, 7.062, 21.875], [5.631, 3.277, 23.28], [2.129, 1.809, 21.891], [8.638, 9.699, 14.448], [5.626, 7.056, 21.883], [0.227, 5.637, 19.892], [2.124, 9.785, 21.689], [9.129, 4.534, 21.69], [2.129, 3.281, 23.276], [5.63, 1.806, 21.898], [0.266, 7.081, 18.449], [6.908, 3.529, 16.908], [9.127, 1.81, 21.894], [7.378, 0.692, 22.186], [1.491, 3.083, 17.829], [7.421, 0.54, 20.031], [4.202, 0.373, 16.178], [2.125, 8.526, 23.269], [7.251, 10.202, 16.862], [7.577, 1.971, 18.371], [0.376, 5.944, 22.168], [7.381, 4.568, 23.648], [9.12, 9.785, 21.693], [9.997, 4.465, 13.574], [8.835, 4.602, 19.618], [0.377, 7.374, 23.695], [4.942, 2.475, 16.25], [4.095, 6.025, 19.906], [9.487, 3.069, 18.149], [7.729, 1.506, 13.167], [0.742, 9.283, 15.259], [9.076, 5.602, 17.689], [2.282, 7.268, 15.105], [8.629, 7.943, 13.743], [3.103, 5.158, 15.165], [0.347, 0.582, 13.817], [1.02, 8.169, 12.82], [5.885, 10.282, 15.649], [4.072, 4.445, 11.609], [2.727, 4.71, 18.802], [6.384, 1.334, 14.776], [1.062, 4.175, 14.95], [3.162, 9.005, 16.559], [4.913, 6.087, 14.475], [2.072, 7.948, 18.33], [3.839, 4.259, 17.0]]}, "structure_after_r2SCAN": {"cell_angstrom": [10.5, 10.5, 29.0], "elements": "O O Si O Si O O O O O Si Si O O O O O O O Si O O Si O O O O O Si O O O O Si O Si O Si O O Si O O O Si O O O Si O Si Si Si Si Si O O O O O O O O O Si Si Si Si O Si O Si O O O Hf O O O O O O O Hf Hf O O O O O Hf Hf O O O O O O Hf Hf O O Hf O Hf O O Hf Hf O Hf Hf O O Hf O Hf O O Hf O O O O O O Hf O Hf O O Hf O O O Hf O Hf Hf O O Hf Hf O Y O O Y O O O Ga Y Y O Ga O Y O O Y O O O", "tags": "11101100100001111100010011001010101110101001101101000000001100000111111121221212111222211121221111211111122112211222122221212222112211121122211211111111111111111111", "positions_angstrom": [[4.432, 1.925, 12.002], [10.13, 3.97, 9.214], [1.383, 0.695, 9.388], [2.556, 7.418, 8.755], [3.243, 0.851, 11.754], [9.408, 0.43, 11.987], [2.048, 0.667, 7.928], [3.734, 3.728, 5.995], [1.305, 9.645, 9.843], [0.396, 8.59, 7.711], [4.088, 7.032, 8.405], [5.14, 9.681, 6.876], [4.251, 5.845, 7.318], [4.137, 9.982, 11.506], [6.061, 8.811, 10.054], [9.564, 2.724, 13.471], [0.478, 7.303, 10.198], [2.724, 6.722, 11.555], [7.866, 5.01, 7.606], [4.957, 4.532, 6.679], [5.914, 10.472, 8.078], [10.396, 1.393, 9.332], [1.022, 4.642, 8.569], [4.654, 8.32, 7.615], [8.246, 10.139, 9.747], [8.625, 8.361, 11.912], [7.579, 8.41, 7.906], [7.849, 2.363, 8.345], [1.005, 8.16, 14.332], [9.134, 9.117, 5.834], [2.211, 0.798, 12.95], [1.551, 3.405, 7.657], [6.969, 4.5, 9.893], [1.189, 8.236, 9.059], [5.577, 8.022, 12.601], [1.113, 7.012, 11.683], [4.902, 8.929, 14.966], [7.139, 3.821, 8.425], [4.196, 3.728, 13.992], [9.204, 5.132, 5.463], [3.371, 5.591, 10.605], [6.347, 9.361, 5.8], [3.873, 10.435, 6.203], [2.171, 4.957, 9.661], [5.667, 7.706, 14.214], [7.524, 7.031, 5.719], [6.4, 3.452, 12.301], [8.498, 2.75, 10.87], [2.306, 0.413, 6.345], [2.433, 1.362, 10.412], [7.704, 5.474, 6.057], [7.001, 9.549, 8.901], [0.225, 5.644, 5.85], [2.143, 3.384, 6.115], [7.676, 8.526, 6.281], [5.615, 3.677, 7.896], [6.231, 4.824, 5.651], [2.024, 1.841, 5.611], [4.568, 6.34, 9.779], [0.552, 5.679, 12.342], [0.423, 7.21, 5.394], [0.58, 5.734, 7.444], [1.295, 9.807, 5.679], [1.266, 4.502, 5.286], [0.193, 8.676, 6.119], [4.733, 3.409, 12.512], [7.58, 4.092, 11.304], [9.284, 2.562, 9.41], [8.354, 5.124, 12.2], [8.424, 9.854, 11.357], [6.847, 10.293, 11.95], [5.578, 9.258, 11.539], [8.745, 7.733, 21.708], [10.068, 7.399, 14.566], [6.996, 10.485, 23.482], [5.248, 9.196, 23.102], [6.715, 9.208, 19.483], [1.75, 5.213, 21.519], [4.386, 9.239, 18.304], [3.499, 2.803, 23.541], [1.021, 6.246, 17.301], [10.049, 1.413, 15.956], [9.077, 8.97, 17.599], [8.752, 3.954, 23.107], [-0.003, 1.369, 22.008], [5.253, 5.204, 21.522], [0.001, 2.803, 23.536], [0.164, 1.206, 19.796], [-0.183, 9.104, 19.816], [7.091, 3.896, 19.654], [8.746, 9.197, 23.101], [8.498, 10.075, 19.512], [3.493, 10.487, 23.476], [6.997, 8.045, 23.529], [1.634, 11.117, 17.67], [3.387, 0.849, 19.9], [5.337, 1.925, 18.058], [7.094, 6.62, 19.885], [6.997, 6.614, 22.002], [-0.262, 4.864, 16.665], [8.715, 1.062, 18.071], [5.925, 6.802, 17.422], [5.206, 10.8, 19.277], [7.265, 7.61, 14.67], [1.638, 10.222, 19.475], [3.494, 8.047, 23.528], [3.497, 5.242, 23.474], [0.156, 1.941, 17.865], [8.69, 10.394, 16.316], [-0.007, 10.488, 23.473], [3.496, 6.616, 22.002], [6.983, 5.812, 16.11], [8.71, 5.006, 15.188], [7.001, 2.801, 23.543], [3.498, 1.369, 22.014], [-0.001, 5.244, 23.47], [5.415, 7.576, 19.109], [5.251, 10.455, 21.524], [1.748, 7.735, 21.704], [5.252, 3.951, 23.109], [1.75, 2.483, 21.72], [8.667, 10.115, 14.3], [5.247, 7.729, 21.712], [-0.182, 6.284, 19.781], [1.745, 10.459, 21.518], [8.75, 5.208, 21.519], [1.75, 3.955, 23.104], [5.25, 2.48, 21.727], [-0.047, 7.681, 18.344], [6.581, 3.939, 16.677], [8.748, 2.484, 21.723], [6.999, 1.366, 22.015], [1.111, 3.655, 17.74], [7.063, 1.18, 19.882], [3.889, 0.763, 15.941], [1.746, 9.199, 23.098], [6.802, 10.463, 16.712], [7.232, 2.626, 18.278], [-0.004, 6.618, 21.997], [7.002, 5.241, 23.477], [8.741, 10.458, 21.522], [9.828, 4.664, 13.562], [8.461, 5.279, 19.444], [-0.002, 8.048, 23.524], [4.691, 2.815, 16.11], [3.736, 6.629, 19.714], [9.132, 3.647, 18.006], [7.672, 1.614, 13.107], [0.96, 9.605, 15.077], [8.723, 6.181, 17.497], [2.329, 7.488, 14.957], [8.695, 8.298, 13.735], [3.008, 5.418, 14.926], [0.273, 0.839, 13.79], [1.046, 8.304, 12.689], [5.518, 10.601, 15.434], [4.07, 4.458, 11.484], [2.475, 5.195, 18.629], [6.187, 1.594, 14.594], [0.856, 4.594, 14.965], [2.815, 9.458, 16.437], [5.274, 6.214, 14.801], [1.735, 8.585, 18.218], [3.538, 4.608, 16.799]]}, "run_times": ["melt and quench of 2 cells with the learned potential PET-MAD, 64 runs (164 atoms): 2,831 to 5,038 s each on 4 vCPUs (AMD EPYC, Intel Xeon).", "r²SCAN relaxation, 128 runs (164 atoms): 103 to 878 s each on 16 vCPUs (AMD EPYC, Intel Xeon).", "HSE06 single point, 4 runs (164 atoms): 434 to 702 s each on 16 vCPUs (AMD EPYC, Intel Xeon)."]}